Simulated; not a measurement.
{"formula": "Zn2Cr3O8", "space_group": "P-1", "property": "magnetic ground state among collinear orders", "method": {"name": "r²SCAN+U (U = 1 eV on Cr)", "program": "dft", "known_error": "On oxides and halides with a U in our tests, it told rightly whether a magnet has a net moment or is an antiferromagnet in 158 of 184, missed measured ordered moments by 0.3 μB on average, and gave an order to 10 of 11 that really have none. Its competing phases and elements may have used any of our builds. Put on one zero, their energies agreed within 0.13 meV per atom in nine of ten, but about one magnetic run in fifty ended in another state."}, "notes": ["The moments are spins alone, and a site's is that within a sphere whose radius is about 0.4 of its atom's shortest bond.", "A label such as Cr1 counts that element's sites, in the structure's order.", "With a U, an order of the d orbitals can distort a crystal far more than it really does."], "caution": "Some of these results are doubtful; see the notes after them.", "values": {"magnetic_order": "ferromagnetic", "kind_of_order_is_decided_in_this_method": true, "net_moment_μB_per_formula_unit": 6.0, "magnetisation_T": 0.51, "site_moments_μB": {"Cr1": 1.82, "Cr2": 1.72, "O4": -0.08, "O3": -0.09, "O1": -0.12}, "list_of_orders": [{"order": "parallel spins", "energy_meV_per_magnetic_atom": 0}, {"order": "spins opposed in none of the Cr2–Cr2 pairs at 2.78 Å, none of the Cr1–Cr2 pairs at 2.88 Å and all at 4.95 Å", "energy_meV_per_magnetic_atom": 1.6}, {"order": "spins opposed in all of the Cr2–Cr2 pairs at 2.78 Å, none of the Cr1–Cr2 pairs at 2.88 Å and all at 4.95 Å", "energy_meV_per_magnetic_atom": 19.6}]}, "structure": {"cell": {"a": 4.978, "b": 5.828, "c": 5.841, "alpha": 60.27, "beta": 71.6, "gamma": 89.42}, "sites": [["Zn", "2i", 0.1471, 0.6863, 0.6256], ["Cr", "1a", 0, 0, 0], ["Cr", "2i", 0.4874, 0.2597, 0.0039], ["O", "2i", 0.2451, 0.8626, 0.8047], ["O", "2i", 0.2544, 0.8916, 0.2193], ["O", "2i", 0.2638, 0.335, 0.7864], ["O", "2i", 0.2831, 0.3824, 0.2215]], "relaxed_in": "r²SCAN+U (U = 1 eV on Cr)", "starting_structure": "a calculated one from the Alexandria database"}, "ground_state": {"method": "r²SCAN+U", "program": "dft", "energy_above_hull_meV_per_atom": 81}, "notes_on_the_results": {"notes": ["By their coarse meshes of k-points, the list's energies can be several meV off.", "The crystal's relaxation began in space group C2/m with 13 atoms in the primitive cell, and didn't keep that symmetry.", "Another structure of this formula, one from the Materials Project in space group P6_3mc, lies 10 meV per atom below the crystal.", "This is the lowest state found from 24 collinear starts. The list's distances and energies, per Cr, are from rougher runs with fewer k-points, on the structure relaxed from parallel spins. With the two compared states relaxed and with the full k-points, the best other state lies 1.6 meV per Cr higher. The list leaves out further states, from +20 up.", "The electrons with a U may settle in several states, and this is the lowest that a search found in this cell. The orbitals with a U have less symmetry than the starting structure, and the atoms were free to follow.", "In our tests on oxides of tetravalent or pentavalent Cr, so narrow a gap in r²SCAN with a U was typically a quarter of HSE06's. So it may be several times too narrow, though the only one that we could set against measurement was too wide."]}}